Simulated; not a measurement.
{"formula": "C18H16CdN14O2", "space_group": "P-1", "property": "spin–orbit splittings at the band edges", "method": {"name": "r²SCAN with spin–orbit coupling", "program": "dft", "known_error": "In our tests on 11 semiconductors with no atom heavier than tellurium, r²SCAN's split-off energies were typically 5% under the measured ones (in Carrier and Wei, arXiv:cond-mat/0403409), while its gaps are usually too narrow, and its spin splittings have had only one test against measurement (Sakano et al., arXiv:1205.3005)."}, "notes": ["The bands, and so the gap, were made self-consistent with spin–orbit coupling, with no atom moved.", "The crystal has an inversion, which with time reversal keeps every level twofold, so no band's spins are split.", "Coordinates of k are in the reciprocal axes of the conventional cell.", "The remaining notes are on the crystal's structure and ground state.", "The gap in r²SCAN+rVV10 is typically 20 to 30% too narrow, by our tests."], "structure": {"cell": {"a": 7.392, "b": 7.698, "c": 9.393, "alpha": 98.61, "beta": 96.7, "gamma": 110.81}, "sites": [["Cd", "1a", 0, 0, 0], ["C", "2i", 0.0847, 0.0938, 0.3522], ["C", "2i", 0.1171, 0.3548, 0.2907], ["C", "2i", 0.2584, 0.7248, 0.5078], ["C", "2i", 0.2788, 0.5603, 0.5379], ["C", "2i", 0.356, 0.8949, 0.6079], ["C", "2i", 0.3914, 0.5633, 0.6685], ["C", "2i", 0.4103, 0.9176, 0.1623], ["C", "2i", 0.4749, 0.9018, 0.7376], ["C", "2i", 0.4883, 0.7339, 0.7674], ["O", "2i", 0.1941, 0.2529, 0.9046], ["N", "2i", 0.0521, 0.1705, 0.2356], ["N", "2i", 0.166, 0.2191, 0.4756], ["N", "2i", 0.1809, 0.7011, 0.0012], ["N", "2i", 0.1863, 0.3864, 0.4349], ["N", "2i", 0.2453, 0.884, 0.0669], ["N", "2i", 0.3016, 0.6277, 0.0534], ["N", "2i", 0.4481, 0.7594, 0.1555], ["H", "2i", 0.0421, 0.943, 0.3447], ["H", "2i", 0.1174, 0.4623, 0.2291], ["H", "2i", 0.1668, 0.7202, 0.4072], ["H", "2i", 0.2324, 0.3843, 0.9598], ["H", "2i", 0.3137, 0.247, 0.8715], ["H", "2i", 0.3425, 0.0241, 0.5849], ["H", "2i", 0.4037, 0.4336, 0.6909], ["H", "2i", 0.4241, 0.2632, 0.1308]], "relaxed_in": "r²SCAN+rVV10", "starting_structure": "a measured one from the Crystallography Open Database"}, "values": {"r²SCAN_gap_without_the_coupling_eV": 3.26, "r²SCAN_gap_with_the_coupling_eV": 3.26, "valence_top_at": "zone-boundary point k = (0, 0.5, 0)", "conduction_bottom_at": "zone-boundary point k = (0, 0.5, 0)", "valence_spin_splitting_meV": 0, "valence_spin_splitting_coefficient_α_eV_Å": 0, "conduction_spin_splitting_meV": 0, "conduction_spin_splitting_coefficient_α_eV_Å": 0}, "ground_state": {"method": "r²SCAN+rVV10", "program": "dft", "energy_above_hull_meV_per_atom": 229, "magnetic_order": "none"}, "notes_on_the_results": {"notes": ["Without the coupling, neither edge is a threefold level that lies clear of the other bands, so no split-off energy is given."]}, "run_times": {"this_property": ["r²SCAN single point, 2 runs (51 atoms): 8 s (18 k-points) and 32 s (100 k-points) on 16 vCPUs (AMD EPYC).", "r²SCAN single point with band energies, 3 runs (51 atoms, 18 k-points): from 10 s (bands at 15 k-points) to 18 s (bands at 106 k-points) on 16 vCPUs (AMD EPYC), summing to 41 s.", "r²SCAN+SOC single point with band energies (51 atoms, 18 k-points, with a search for the band edges over many further k-points): 45 s on 16 vCPUs (AMD EPYC).", "Together these used 34 vCPU-minutes."]}}